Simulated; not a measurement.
{"formula": "CsB9H14", "space_group": "P-1", "property": "surface energy and band edges", "of": {"face": "(1 0 0)", "termination": "H (out of BH), with 2 H (out of B2H5) at 0.54 Å, half a plane of H at 0.86 Å, half a plane of H at 1.01 Å, B2H3 (out of B2H5) at 1.25 Å, B at 1.57 Å, B (out of BH) at 1.75 Å and BH at 2.09 Å beneath it as cut"}, "method": {"name": "r²SCAN on a slab, with HSE06 for the band edges that are marked so", "program": "dft", "known_error": "In our tests on ten faces, ionisation energies were on average 0.4 eV off in HSE06 and 0.8 in r²SCAN, and up to 1.1 and 1.7 too low (MgO), and seven faces' affinities 0.3 and 0.4 eV off on average, and up to 0.9 and 1.2; the surface energy is untested."}, "notes": ["The cut isn't flat, but goes round some atoms.", "The slab is bare and stoichiometric. A learned potential (PET-OMat) chose its cut and starting positions, from which r²SCAN relaxed it, with its middle held. A reconstruction may have been missed.", "The remaining notes are on the crystal's structure and ground state.", "The gap in r²SCAN is typically 20 to 30% too narrow, by our tests."], "caution": "Some of these results are doubtful; see the notes after them.", "structure": {"cell": {"a": 5.717, "b": 8.786, "c": 9.808, "alpha": 87.53, "beta": 83.55, "gamma": 81.73}, "sites": [["Cs", "2i", 0.0887, 0.2814, 0.2844], ["B", "2i", 0.1127, 0.1405, 0.7712], ["B", "2i", 0.1391, 0.3148, 0.8521], ["B", "2i", 0.177, 0.3044, 0.6691], ["B", "2i", 0.2571, 0.1292, 0.9183], ["B", "2i", 0.2838, 0.1142, 0.6148], ["B", "2i", 0.3508, 0.9951, 0.7698], ["B", "2i", 0.3819, 0.3851, 0.7531], ["B", "2i", 0.4062, 0.296, 0.9179], ["B", "2i", 0.4655, 0.2757, 0.5813], ["H", "2i", 0.0305, 0.6058, 0.0946], ["H", "2i", 0.0782, 0.9013, 0.2215], ["H", "2i", 0.1806, 0.0809, 1.0268], ["H", "2i", 0.0342, 0.3855, 0.6084], ["H", "2i", 0.199, 0.0683, 0.5213], ["H", "2i", 0.2959, 0.8679, 0.785], ["H", "2i", 0.3385, 0.7318, 0.3821], ["H", "2i", 0.4505, 0.3592, 0.0145], ["H", "2i", 0.4166, 0.5158, 0.7409], ["H", "2i", 0.4303, 0.688, 0.1827], ["H", "2i", 0.4604, 0.3369, 0.4699], ["H", "2i", 0.4401, 0.0028, 0.2321], ["H", "2i", 0.5081, 0.1192, 0.5806], ["H", "2i", 0.482, 0.1473, 0.9281]], "relaxed_in": "r²SCAN", "starting_structure": "a measured one from the Crystallography Open Database", "slab": {"atoms": 144, "thickness_A": 16.9, "surface_cell": {"a": 8.79, "b": 9.81, "gamma": 87.5}}}, "values": {"surface_energy_J_per_m2": 0.059, "ionisation_energy_eV": 6.09, "electron_affinity_eV": 2.03, "ionisation_energy_hse06_eV": 6.45, "electron_affinity_hse06_eV": 1.73, "gap_at_face_eV": 4.06, "tensile_surface_stress_averaged_over_directions_N_per_m": 0.1, "outer_atoms_move_out_from_slab_middle_A": {"H": 0.08}}, "ground_state": {"method": "r²SCAN", "program": "dft", "energy_above_hull_meV_per_atom": 71, "magnetic_order": "none"}, "notes_on_the_results": {"notes": ["The face is weakly bound and r²SCAN lacks long-range dispersion forces, so its surface energy may be too low.", "The cut breaks 2.3 Cs–H (2.96 Å) bonds per nm², besides 4.6 Cs–H (3.53 to 3.57 Å) contacts, for the two new faces together.", "Another cut of this face gives 0.12 J/m²."]}, "run_times": {"this_property": ["The learned potential PET-OMat, first guess at the structure, which DFT may not use (48 atoms): 14 s on 4 vCPUs (AMD EPYC).", "The learned potential PET-OMat, screening and relaxations of candidate slabs, 4 runs: from 3.0 min (at most 128 atoms, 1 face) to 10 min (at most 200 atoms, 8 faces) on 16 vCPUs, summing to 23 min.", "r²SCAN relaxation in a fixed cell, 7 runs (cell with vacuum): from 39 s (96 atoms, 4 k-points, 8 steps) to 85 s (144 atoms, 4 k-points, 7 steps) on 16 vCPUs (Intel Xeon), summing to 6.8 min.", "r²SCAN single point, 13 runs: from 8 s (48 atoms, 45 k-points) to 46 s (144 atoms, 12 k-points, cell with vacuum) on 16 vCPUs, summing to 5.2 min.", "r²SCAN single point with band energies, 5 runs: from 7 s (48 atoms, 12 k-points, bands at 1 k-point) to 91 s (144 atoms, 12 k-points, bands at 22 k-points, cell with vacuum) on 16 vCPUs (Intel Xeon), summing to 4.8 min.", "HSE06 single point with band energies (48 atoms, 12 k-points, bands at 3 k-points): 26 s on 16 vCPUs (Intel Xeon).", "HSE06 single point, 3 runs (96 atoms, cell with vacuum): from 94 s (4 k-points) to 2.0 min (6 k-points) on 16 vCPUs (Intel Xeon), summing to 5.3 min.", "Together these used 12 vCPU-hours.", "These runs were for 4 cuts of its faces together."]}}